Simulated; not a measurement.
{"formula": "LiNd2OsO6", "space_group": "P2_1/c", "property": "infrared spectrum", "method": {"name": "r²SCAN, from the harmonic vibrations at Γ and the Born charges, with those charges from Berry phases, and with the electronic permittivity in HSE06", "program": "our DFT code", "known_error": "In our tests of r²SCAN on 200 measured infrared and Raman lines of 41 crystals, half of the frequencies were within 1.6% and nine in ten within 7%, soft ones worst, but no intensity was compared with a measurement; none of those tests used our PAW files with 4f in the core or was on a magnet."}, "notes": ["In our tests HSE06's electronic permittivity was 5% below the measured one in MnO, and 7 to 25% below PBEsol+U's in four oxides.", "By symmetry, the optical modes are 12Ag + 12Bg, seen in Raman spectra alone; and 17Au + 16Bu, seen in infrared spectra alone.", "Only a few kinds of bond are examined in naming a mode's motion, so it may also stretch others.", "The magnetic order has less symmetry than the atoms, and the modes are averaged over its domains, so any splitting that it causes is left out.", "The lines are at their harmonic, transverse frequencies. Stability away from Γ wasn't calculated. Intensities are areas, averaged over directions and for a mole of the formula as it's written. A relative one has the largest as 100, and is null where symmetry forbids the line. Brackets give the direction of the field that is absorbed. Only the main shares of the kinetic energy are given.", "The values leave out spin–orbit coupling.", "The remaining notes are on the crystal's structure and ground state.", "Nd is calculated as trivalent, with its 4f electrons held in the core, so their moment and levels are left out. Its PAW file is pslibrary's, regenerated with an added f projector that was set by agreement with VASP.", "With spin–orbit coupling a gap in r²SCAN is usually too narrow, so it needn't be nearer the real one than the gap without.", "The ground state's values with spin–orbit coupling are our DFT code's without it, plus the changes that VASP finds in r²SCAN, since our DFT code can't add it with our PAW files that hold 4f electrons in the core.", "The magnetic orders were compared without spin–orbit coupling, which is strong on Os, and can change which is lowest.", "r²SCAN can choose the wrong magnetic order, or give one to a crystal that really has none."], "caution": "The crystal's structure or ground state is in some doubt; see the notes after the results.", "values": {"infrared_active_lines": 33, "strongest_line_cm-1": 308, "its_intensity_km_per_mol": 1123, "total_intensity_km_per_mol": 9004, "highest_polar_longitudinal_frequency_cm-1": 693, "lines": [{"frequency_cm-1": 75, "symmetry": "Au (∥ b)", "relative_intensity": 0, "raman_active": false, "kinetic_energy": "Nd 56%, Os 33%"}, {"frequency_cm-1": 99, "symmetry": "Au (∥ b)", "relative_intensity": 0, "raman_active": false, "kinetic_energy": "Nd 82%"}, {"frequency_cm-1": 102, "symmetry": "Bu (⊥ b)", "relative_intensity": 0, "raman_active": false, "kinetic_energy": "Os 47%, Nd 43%"}, {"frequency_cm-1": 102, "symmetry": "Bg", "relative_intensity": null, "raman_active": true, "kinetic_energy": "Nd 96%"}, {"frequency_cm-1": 105, "symmetry": "Ag", "relative_intensity": null, "raman_active": true, "kinetic_energy": "Nd 94%"}, {"frequency_cm-1": 136, "symmetry": "Ag", "relative_intensity": null, "raman_active": true, "kinetic_energy": "Nd 92%"}, {"frequency_cm-1": 141, "symmetry": "Ag", "relative_intensity": null, "raman_active": true, "kinetic_energy": "Nd 95%"}, {"frequency_cm-1": 146, "symmetry": "Bu (⊥ b)", "relative_intensity": 31, "raman_active": false, "kinetic_energy": "Nd 47%, Os 40%"}, {"frequency_cm-1": 147, "symmetry": "Au (∥ b)", "relative_intensity": 4, "raman_active": false, "kinetic_energy": "Os 70%, Nd 16%", "motion": "shifts OsO₆ groups"}, {"frequency_cm-1": 152, "symmetry": "Bg", "relative_intensity": null, "raman_active": true, "kinetic_energy": "Nd 92%"}, {"frequency_cm-1": 152, "symmetry": "Bu (⊥ b)", "relative_intensity": 16, "raman_active": false, "kinetic_energy": "Os 46%, Nd 42%"}, {"frequency_cm-1": 158, "symmetry": "Au (∥ b)", "relative_intensity": 7, "raman_active": false, "kinetic_energy": "Os 57%, Nd 27%", "motion": "shifts OsO₆ groups"}, {"frequency_cm-1": 168, "symmetry": "Bg", "relative_intensity": null, "raman_active": true, "kinetic_energy": "Nd 87%"}, {"frequency_cm-1": 174, "symmetry": "Bu (⊥ b)", "relative_intensity": 17, "raman_active": false, "kinetic_energy": "Nd 54%, Os 24%, O 20%"}, {"frequency_cm-1": 180, "symmetry": "Au (∥ b)", "relative_intensity": 15, "raman_active": false, "kinetic_energy": "Nd 55%, Os 32%"}, {"frequency_cm-1": 226, "symmetry": "Bg", "relative_intensity": null, "raman_active": true, "kinetic_energy": "O 96%", "motion": "turns OsO₆ groups"}, {"frequency_cm-1": 237, "symmetry": "Ag", "relative_intensity": null, "raman_active": true, "kinetic_energy": "O 88%", "motion": "turns OsO₆ groups"}, {"frequency_cm-1": 262, "symmetry": "Au (∥ b)", "relative_intensity": 40, "raman_active": false, "kinetic_energy": "Li 87%"}, {"frequency_cm-1": 264, "symmetry": "Bg", "relative_intensity": null, "raman_active": true, "kinetic_energy": "O 94%", "motion": "turns OsO₆ groups"}, {"frequency_cm-1": 264, "symmetry": "Bu (⊥ b)", "relative_intensity": 3, "raman_active": false, "kinetic_energy": "Li 88%"}, {"frequency_cm-1": 271, "symmetry": "Ag", "relative_intensity": null, "raman_active": true, "kinetic_energy": "O 99%", "motion": "turns OsO₆ groups"}, {"frequency_cm-1": 284, "symmetry": "Au (∥ b)", "relative_intensity": 7, "raman_active": false, "kinetic_energy": "O 81%", "motion": "bends OsO₆ groups"}, {"frequency_cm-1": 294, "symmetry": "Bg", "relative_intensity": null, "raman_active": true, "kinetic_energy": "O 93%", "motion": "turns OsO₆ groups"}, {"frequency_cm-1": 297, "symmetry": "Au (∥ b)", "relative_intensity": 4, "raman_active": false, "kinetic_energy": "Li 56%, O 38%"}, {"frequency_cm-1": 297, "symmetry": "Bu (⊥ b)", "relative_intensity": 6, "raman_active": false, "kinetic_energy": "O 64%, Li 29%", "motion": "bends OsO₆ groups"}, {"frequency_cm-1": 307, "symmetry": "Ag", "relative_intensity": null, "raman_active": true, "kinetic_energy": "O 98%", "motion": "turns OsO₆ groups"}, {"frequency_cm-1": 308, "symmetry": "Bu (⊥ b)", "relative_intensity": 100, "raman_active": false, "kinetic_energy": "Li 55%, O 37%"}, {"frequency_cm-1": 320, "symmetry": "Bu (⊥ b)", "relative_intensity": 61, "raman_active": false, "kinetic_energy": "O 72%, Os 18%", "motion": "bends OsO₆ groups"}, {"frequency_cm-1": 332, "symmetry": "Au (∥ b)", "relative_intensity": 23, "raman_active": false, "kinetic_energy": "O 86%", "motion": "bends OsO₆ groups"}, {"frequency_cm-1": 338, "symmetry": "Bu (⊥ b)", "relative_intensity": 8, "raman_active": false, "kinetic_energy": "O 92%", "motion": "bends OsO₆ groups"}, {"frequency_cm-1": 338, "symmetry": "Au (∥ b)", "relative_intensity": 16, "raman_active": false, "kinetic_energy": "O 78%, Li 20%", "motion": "bends OsO₆ groups"}, {"frequency_cm-1": 359, "symmetry": "Au (∥ b)", "relative_intensity": 14, "raman_active": false, "kinetic_energy": "O 82%", "motion": "bends OsO₆ groups"}, {"frequency_cm-1": 364, "symmetry": "Ag", "relative_intensity": null, "raman_active": true, "kinetic_energy": "O 98%", "motion": "bends OsO₆ groups"}, {"frequency_cm-1": 377, "symmetry": "Bu (⊥ b)", "relative_intensity": 57, "raman_active": false, "kinetic_energy": "O 78%, Li 15%", "motion": "bends OsO₆ groups"}, {"frequency_cm-1": 385, "symmetry": "Au (∥ b)", "relative_intensity": 36, "raman_active": false, "kinetic_energy": "Li 77%, O 22%"}, {"frequency_cm-1": 386, "symmetry": "Bg", "relative_intensity": null, "raman_active": true, "kinetic_energy": "O 96%", "motion": "bends OsO₆ groups"}, {"frequency_cm-1": 388, "symmetry": "Bu (⊥ b)", "relative_intensity": 53, "raman_active": false, "kinetic_energy": "O 79%", "motion": "bends OsO₆ groups"}, {"frequency_cm-1": 403, "symmetry": "Bu (⊥ b)", "relative_intensity": 35, "raman_active": false, "kinetic_energy": "Li 68%, O 28%"}, {"frequency_cm-1": 406, "symmetry": "Ag", "relative_intensity": null, "raman_active": true, "kinetic_energy": "O 100%", "motion": "bends OsO₆ groups"}, {"frequency_cm-1": 414, "symmetry": "Au (∥ b)", "relative_intensity": 51, "raman_active": false, "kinetic_energy": "O 93%", "motion": "bends OsO₆ groups"}, {"frequency_cm-1": 427, "symmetry": "Ag", "relative_intensity": null, "raman_active": true, "kinetic_energy": "O 100%", "motion": "bends OsO₆ groups"}, {"frequency_cm-1": 431, "symmetry": "Bg", "relative_intensity": null, "raman_active": true, "kinetic_energy": "O 98%", "motion": "bends OsO₆ groups"}, {"frequency_cm-1": 445, "symmetry": "Au (∥ b)", "relative_intensity": 0, "raman_active": false, "kinetic_energy": "O 85%", "motion": "bends OsO₆ groups"}, {"frequency_cm-1": 471, "symmetry": "Bu (⊥ b)", "relative_intensity": 3, "raman_active": false, "kinetic_energy": "O 95%", "motion": "bends OsO₆ groups"}, {"frequency_cm-1": 475, "symmetry": "Bg", "relative_intensity": null, "raman_active": true, "kinetic_energy": "O 100%", "motion": "bends OsO₆ groups"}, {"frequency_cm-1": 550, "symmetry": "Bu (⊥ b)", "relative_intensity": 10, "raman_active": false, "kinetic_energy": "O 87%", "motion": "stretches Os–O antisymmetrically"}, {"frequency_cm-1": 557, "symmetry": "Au (∥ b)", "relative_intensity": 54, "raman_active": false, "kinetic_energy": "O 88%", "motion": "stretches Os–O antisymmetrically"}, {"frequency_cm-1": 565, "symmetry": "Bu (⊥ b)", "relative_intensity": 72, "raman_active": false, "kinetic_energy": "O 89%", "motion": "stretches Os–O antisymmetrically"}, {"frequency_cm-1": 565, "symmetry": "Ag", "relative_intensity": null, "raman_active": true, "kinetic_energy": "O 100%", "motion": "stretches Os–O antisymmetrically"}, {"frequency_cm-1": 570, "symmetry": "Au (∥ b)", "relative_intensity": 0, "raman_active": false, "kinetic_energy": "O 86%", "motion": "stretches Os–O antisymmetrically"}, {"frequency_cm-1": 575, "symmetry": "Bu (⊥ b)", "relative_intensity": 53, "raman_active": false, "kinetic_energy": "O 88%", "motion": "stretches Os–O antisymmetrically"}, {"frequency_cm-1": 578, "symmetry": "Ag", "relative_intensity": null, "raman_active": true, "kinetic_energy": "O 100%", "motion": "stretches Os–O antisymmetrically"}, {"frequency_cm-1": 581, "symmetry": "Bg", "relative_intensity": null, "raman_active": true, "kinetic_energy": "O 100%", "motion": "stretches Os–O antisymmetrically"}, {"frequency_cm-1": 620, "symmetry": "Au (∥ b)", "relative_intensity": 3, "raman_active": false, "kinetic_energy": "O 85%", "motion": "stretches Os–O antisymmetrically"}, {"frequency_cm-1": 637, "symmetry": "Bg", "relative_intensity": null, "raman_active": true, "kinetic_energy": "O 99%", "motion": "stretches Os–O antisymmetrically"}, {"frequency_cm-1": 695, "symmetry": "Bg", "relative_intensity": null, "raman_active": true, "kinetic_energy": "O 100%", "motion": "stretches Os–O symmetrically"}, {"frequency_cm-1": 707, "symmetry": "Ag", "relative_intensity": null, "raman_active": true, "kinetic_energy": "O 100%", "motion": "stretches Os–O symmetrically"}]}, "structure": {"cell": {"a": 5.438, "b": 5.763, "c": 9.421, "beta": 124.72}, "sites": [["Li", "2a", 0, 0, 0], ["Nd", "4e", 0.2328, 0.0677, 0.7489], ["Os", "2d", 0.5, 0, 0.5], ["O", "4e", 0.1597, 0.1878, 0.4535], ["O", "4e", 0.2656, 0.7131, 0.4488], ["O", "4e", 0.3502, 0.0285, 0.2559]], "relaxed_in": "r²SCAN", "starting_structure": "a calculated one from the Materials Project"}, "ground_state": {"method": "r²SCAN", "program": "our DFT code", "energy_above_hull_meV_per_atom": 0, "magnetic_order_without_4f_moments": "antiferromagnetic"}, "notes_on_the_results": {"notes": ["The Born charges, as means over directions and each element's atoms, are 1.42 for Li, 4.07 for Nd, 4.98 for Os and −2.42 for O. A line's dipole needn't follow from the mean Born charges, since their principal values run from −3.72 to −1.52 for O.", "The remaining notes are on the crystal's structure and ground state.", "The ground state's band edges weren't searched for again with spin–orbit coupling, so its gap with that may be too wide.", "Without a U, the gap in r²SCAN of a compound with moments on an open d shell can be several times too narrow."]}, "run_times": {"this_property": ["Our DFT code, r²SCAN finite-difference Γ-point phonons with their ground state (40 atoms, 48 k-points, spin-polarised): 3.4 h on 16 vCPUs (AMD EPYC).", "Our DFT code, r²SCAN single point with Berry-phase polarisation, 61 runs (40 atoms, 5×5×5 k-mesh, spin-polarised): 74 s to 3.5 min each on 16 vCPUs (AMD EPYC), summing to 2.6 h.", "Our DFT code, HSE06 single point (40 atoms, 16 k-points, spin-polarised): 20 min on 16 vCPUs (AMD EPYC).", "Our DFT code, HSE06 DFPT permittivity and Born charges with their ground state (40 atoms, 16 k-points, spin-polarised): 77 min on 32 vCPUs (AMD EPYC).", "Together these used 143 vCPU-hours."]}}